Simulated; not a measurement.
{"property": "adsorption energy", "adsorbate": "BuNH2", "adsorbate_name": "butylamine", "adsorbate_formula": "C4H11N", "surface": "bare θ-TaN(0001), ending in Ta", "series": ["Adsorption of ammonia and the primary amines, RNH2, on bare θ-TaN(0001), ending in Ta, changing the group R", "Adsorption of butyl compounds, BuX, on bare θ-TaN(0001), ending in Ta, changing the head group X"], "definition": "The energy of the slab with one adsorbate, less those of the relaxed clean slab and the free adsorbate, so that a negative one means binding. It has no zero-point, thermal or spin–orbit term.", "method": "Plane-wave PAW DFT, with a dipole correction and Gaussian smearing of 0.2 eV, extrapolated to none. r²SCAN+rVV10 relaxed the slabs at a cutoff of 570 eV with a shifted 2×2 mesh, and their energies are single points with a shifted 3×3 mesh. rev-vdW-DF2 and vdW-DF2 each relaxed the lowest structure and its references again, with no search of its own (so a looser form may be lower in it) and with the slab scaled to its own lattice, at 510 eV (570 for vdW-DF2). The free adsorbate is in a box, at Γ with 0.01 eV of smearing, relaxed from a conformer that the learned potential OrbMol chose. The DFT code's cutoffs are the middle of a smooth edge, and its single points have its search for lower electronic states. The slab's runs have no spin.", "slab": "The slab was cut from the bulk crystal, with 7 atomic layers, and Ta outermost on both sides. The lowest 3 are held at the bulk's places. Its cell has 48 Ta and 36 N, and one adsorbate on one side, which is 1.12 per nm².", "search": "The learned potential PET-MAD with D3 and another learned potential proposed poses from 240 starts and 48 further moves. DFT took a few steps in 10 trials, and went on to relax 3. The search was for the whole molecule, and didn't look for its reactions, whose products may lie much lower. Starts were put in contact, so a barrier may lie between the gas and a structure here.", "known_errors": "Against 5 measured energies of small molecules on RuO₂, IrO₂ and TiN, r²SCAN+rVV10 failed our check. It missed them by 0.47 eV on average (41% of their mean), mostly binding too strongly. The other methods' errors in the energies were 31% in rev-vdW-DF2, 17% in vdW-DF2 and 36% in RPBE. Against the RPA on its own structures, on Cu, Ru, Mo and TiN, r²SCAN+rVV10 bound molecules more strongly by 0.42 eV on average (44%, in 38 cases), and atoms and radicals by 0.45 eV (12%, in 17). rev-vdW-DF2 did so by 21% and 13%. In 70 random cases, two searches that were at least as thorough as this one differed by over 0.05 eV in five (by up to 1.2 eV, or about 50%), and in a sixth only one of them found a minimum with the molecule whole. So a lower structure is missed in a few per cent or more. In 25 cases, 1.3 to 2 times the area moved the energy by 0.02 eV on average (1%), and 0.19 at most. On ten metallic faces two more held layers moved CO's and O's energies by 0.06 eV on average (2%), and by 0.13 at most.", "notes": ["θ-TaN has the structure of WC, and isn't the usual hexagonal phase, ε. Barrier films are mostly cubic or amorphous.", "The energies here count from a higher, metastable form."], "adsorption_energy_eV": {"r²SCAN+rVV10": -1.77, "rev-vdW-DF2": -1.57, "vdW-DF2": -1.24}, "agreement": "The 3 functionals agree on the sign. They span 0.53 eV, or 30% of r²SCAN+rVV10's value.", "log10_of_the_desorption_rate_per_s": {"about": "Only an estimate, which takes the binding energy for the barrier. Its prefactor of 1e16 per second is assumed, and could be off by two or three powers of ten. Each 0.1 eV of error in the energy is about another, and r²SCAN+rVV10 mostly binds too strongly, so the true rate is probably higher, and may lie outside the range. A reaction may come first.", "150 °C": {"r²SCAN+rVV10": -5, "range_over_the_functionals": [-5, 1]}, "300 °C": {"r²SCAN+rVV10": 0, "range_over_the_functionals": [0, 5]}}, "in_r²SCAN+rVV10": {"geometry": {"about": "A bond here is a distance within 0.4 Å of the sum of two covalent radii, or 0.3 Å with H.", "binding": "Its N is bonded to 1 Ta of the surface.", "bonds_to_the_surface": {"adsorbate N (which had bonds to 1 C and 2 H) to surface Ta (which had 3 N among its neighbours)": {"ang": [2.29], "bond_index_ICOBI": [0.45]}}, "height_of_its_lowest_N_over_the_outermost_Ta_ang": 2.4, "its_most_changed_bonds_free_and_adsorbed_ang": {"C–N": [[1.461, 1.488]], "C–C": [[1.526, 1.513], [1.524, 1.521], [1.523, 1.52]], "C–H": [[1.097, 1.109], [1.095, 1.103], [1.095, 1.098], [1.092, 1.095]]}, "angles_free_and_adsorbed_deg": {"at its bonded N": [[106.0, 109.8, 109.9], [105.1, 108.8, 109.6]]}, "largest_move_in_the_slab_but_for_H_ang": {"Ta": 0.11}, "shortest_distance_to_its_periodic_images_ang": 4.49}, "parts_of_the_energy_eV": {"straining_the_slab": 0.13, "straining_the_adsorbate": 0.08, "between_its_periodic_images_without_the_slab": 0.0, "joining_the_two_in_those_shapes": -1.98}, "rVV10's_term_within_the_whole_eV": -0.49, "bader_charges_e": {"net_on_the_adsorbate's_atoms": -0.05, "at_its_closest_bonds_before_and_after": {"adsorbate N (which had bonds to 1 C and 2 H)": [-1.04, -1.15], "surface Ta (which had 3 N among its neighbours)": [0.79, 0.95]}}, "dipole_of_the_free_adsorbate_debye": 1.37, "work_function_clean_and_covered_eV": [5.23, 3.8], "d_band_centre_of_the_clean_site_from_the_fermi_level_eV": {"Ta": 1.42}, "other_relaxed_structures": [{"binding": "Its N is bonded to 1 Ta of the surface.", "closest_bonds": ["adsorbate N (which had bonds to 1 C and 2 H) to surface Ta (which had 3 N among its neighbours), 2.31 Å"], "energy_from_the_same_zero_eV": -1.73}], "structure": {"about": "In Å, from the slab's nearest atom, with z along the outward normal.", "cell_ang": [[10.15, 0.0, 0.0], [-5.075, 8.79, 0.0], [0.0, 0.0, 30.0]], "adsorbate": ["C -4.15 0.27 3.83", "C -2.65 0.36 3.59", "C -2.04 -0.99 3.25", "C -0.53 -1.01 3.19", "N 0.04 0.02 2.29", "H -4.65 -0.18 2.97", "H -4.37 -0.35 4.70", "H -4.59 1.26 3.99", "H -2.48 1.07 2.76", "H -2.15 0.79 4.46", "H -2.47 -1.35 2.30", "H -2.36 -1.74 3.98", "H -0.13 -0.85 4.20", "H -0.17 -1.98 2.84", "H 1.04 0.07 2.43", "H -0.31 0.94 2.56"], "nearest_atoms_of_the_slab": ["Ta 0.00 0.00 0.00", "Ta -2.55 -1.46 -0.11", "Ta -2.55 1.48 -0.12", "Ta -5.07 0.00 -0.12", "Ta 0.02 -2.95 -0.12", "Ta 2.56 1.49 -0.13", "Ta 2.56 -1.48 -0.12", "Ta 0.02 2.96 -0.12", "Ta -5.07 -2.93 -0.12", "Ta -2.53 -4.40 -0.12"]}}, "as_the_other_functionals_relaxed_it": {"rev-vdW-DF2": {"lattice_longer_by_percent": 0.3, "bond_from_its_N_to_Ta_ang": 2.3}, "vdW-DF2": {"lattice_longer_by_percent": 2.7, "bond_from_its_N_to_Ta_ang": 2.38}}, "orbital_levels_from_the_vacuum_eV": {"about": "An empty level within 1.2 eV of the vacuum is left out.", "r²SCAN+rVV10": {"free_adsorbate": {"highest_filled": -5.62}}}, "runs_below": "They are those on the slab with its adsorbate, and any that ran out of memory. The references' had like inputs, and are left out with their warnings. The first steps were stopped after six on purpose, which the DFT code can call a failure.", "run_times": ["relaxations with a learned potential, and not DFT (100 atoms): 39 s on one shared H100.", "search for poses with the learned potential PET-MAD-S 1.6.0 and D3 (100 atoms): 1,004 s on 16 vCPUs (AMD EPYC).", "r²SCAN+rVV10 first steps from several poses in the DFT code, 3 runs (100 atoms): 773 to 3,356 s each on 8 vCPUs (Intel Xeon).", "r²SCAN+rVV10 relaxation, 3 runs (100 atoms): 518 to 2,268 s each on 8 vCPUs (AMD EPYC, Intel Xeon).", "run in the DFT code that needed more memory, 2 runs: 762 to 1,877 s each on 8 vCPUs (AMD EPYC, Intel Xeon).", "r²SCAN+rVV10 single point (100 atoms): 885 s on 16 vCPUs (Intel Xeon).", "r²SCAN+rVV10 single point, 2 runs (100 atoms): 683 to 1,909 s each on 8 vCPUs (AMD EPYC, Intel Xeon).", "rev-vdW-DF2 relaxation (100 atoms): 761 s on 8 vCPUs (Intel Xeon).", "rev-vdW-DF2 single point (100 atoms): 374 s on 8 vCPUs (Intel Xeon).", "vdW-DF2 relaxation (100 atoms): 417 s on 8 vCPUs (AMD EPYC).", "vdW-DF2 single point (100 atoms): 420 s on 8 vCPUs (Intel Xeon)."]}